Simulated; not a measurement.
{"formula": "BiPd2O4", "space_group": "P-1", "property": "effective masses", "method": {"name": "HSE06 with spin–orbit coupling and without phonons, as the bare bands' conductivity masses, averaged over each edge's carriers at 300 K", "program": "dft"}, "notes": ["Coordinates of k are in the reciprocal axes of the conventional cell."], "caution": "Some of these results are doubtful; see the notes after them.", "structure": {"cell": {"a": 5.735, "b": 6.07, "c": 6.44, "alpha": 114.6, "beta": 95.96, "gamma": 111.5}, "sites": [["Bi", "2i", 0.3594, 0.7409, 0.6488], ["Pd", "1a", 0, 0, 0], ["Pd", "1b", 0, 0, 0.5], ["Pd", "1c", 0, 0.5, 0], ["Pd", "1e", 0.5, 0.5, 0], ["O", "2i", 0.0172, 0.3676, 0.2445], ["O", "2i", 0.141, 0.8962, 0.2273], ["O", "2i", 0.3355, 0.3615, 0.6462], ["O", "2i", 0.3746, 0.1456, 0.9916]], "relaxed_in": "r²SCAN", "starting_structure": "a calculated one from the Materials Project"}, "values": {"electron_mass_mₑ": 1.3, "electron_mass_in_the_lightest_direction_mₑ": 0.59, "electron_mass_in_the_heaviest_direction_mₑ": 7.0, "electron_density_of_states_mass_mₑ": 2.9, "effective_density_of_conduction_states_at_300_K_per_cm3": 1.2e+20, "hole_mass_mₑ": 0.99, "hole_mass_in_the_lightest_direction_mₑ": 0.35, "hole_mass_in_the_heaviest_direction_mₑ": 19, "hole_density_of_states_mass_mₑ": 4.2, "effective_density_of_valence_states_at_300_K_per_cm3": 2.2e+20}, "ground_state": {"method": "r²SCAN", "program": "dft", "energy_above_hull_meV_per_atom": 0, "magnetic_order": "none"}, "notes_on_the_results": {"notes": ["Electrons at 300 K, from the DFT code's levels in HSE06, with spin–orbit coupling. The sums are on a k-mesh of 7,392 points, which is filled where there are carriers. HSE06's levels were found at 2,087 distinct points, and give a gap of 0.51 eV. The electrons lie in one valley that takes in k = (0.16, −0.43, 0.37) and the points equivalent to it. The valley that holds the edge is spread out in k, with states within 26 meV of the edge up to 0.24 Å⁻¹ from it.", "Over all their valleys, the conductivity mass is 0.59 mₑ at 32° from the normal to the ac plane, 1.87 at 41° from b and 7.04 at 38° from the normal to the bc plane, with a harmonic mean of 1.26. The density-of-states mass is 2.92 mₑ, and so the complexity factor is 3.5, which is that mass over the conductivity mass's harmonic mean in all three directions, both unrounded, to the power 3/2. Among the calculated states within 0.1 eV of the edge, the next band lies at least 0.66 eV higher at the same wavevector.", "By our limits, HSE06 was made self-consistent on a thinned k-mesh here. In our tests such a mesh left light masses up to 7% off where the direct gap was under 0.8 eV.", "The least direct gap is only 0.52 eV. Light masses often go nearly as that gap, and then share HSE06's error in it. Their mean at 300 K can be well above the mass at the edge itself.", "Holes at 300 K, from the DFT code's levels in HSE06, with spin–orbit coupling. The sums are on a k-mesh of 1,408 points, which is filled where there are carriers. HSE06's levels were found at 383 distinct points, and give a gap of 0.51 eV. The holes lie in one valley at Γ. The valley that holds the edge is spread out in k, with states within 26 meV of the edge up to 0.61 Å⁻¹ from it.", "Over all their valleys, the conductivity mass is 0.35 mₑ along a, 10.6 at 5° from c and 18.9 normal to the ac plane, with a harmonic mean of 0.99. The density-of-states mass is 4.23 mₑ, and so the complexity factor is 8.9, which is that mass over the conductivity mass's harmonic mean in all three directions, both unrounded, to the power 3/2. Among the calculated states within 0.1 eV of the edge, the next band lies at least 0.86 eV lower at the same wavevector."], "on_the_method": {"known_error": "We have no test on so narrow a gap, and in our tests on 15 crystals without moments and with gaps over 1 eV, HSE06's electron masses were typically 10% from the measured ones, while holes' are less sure."}}, "run_times": {"this_property": ["HSE06 single point with band energies, 3 runs (14 atoms, 100 k-points): from 40 s (bands at 14 k-points) to 70 s (bands at 15 k-points) on 16 vCPUs, summing to 2.5 min.", "HSE06 single point (14 atoms, 100 k-points): 2.5 min on 16 vCPUs (AMD EPYC).", "r²SCAN single point with band energies, 4 runs (14 atoms, 36 k-points, bands at 77 k-points): 8 to 12 s each on 16 vCPUs (AMD EPYC), summing to 42 s.", "HSE06+SOC single point with band energies, 320 runs (14 atoms, 48 k-points): from 1.7 min (bands at 8 k-points) to 5.0 min (bands at 7 k-points) on 32 vCPUs, summing to 13 h.", "Together these used 419 vCPU-hours."]}}